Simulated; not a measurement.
{"formula": "MgO", "space_group": "Pm-3m", "property": "effective masses", "method": {"name": "r²SCAN without spin–orbit coupling or phonons, as the bare bands' conductivity masses, averaged over each edge's carriers at 300 K", "program": "The DFT code and BoltzTraP2 26.3.1", "known_error": "In our tests against HSE06 with spin–orbit coupling, r²SCAN's mean masses were 8% off for the electrons of 12 semiconductors and 13% off for the holes of nine, which were mostly too light."}, "notes": ["The distance to the next band is the least at one k-point, among the states within 0.1 eV of the edge.", "The remaining notes are on the crystal's structure and ground state.", "The gap in r²SCAN is typically 20 to 30% too narrow, by our tests."], "structure": {"cell": {"a": 2.623}, "sites": [["Mg", "1a", 0, 0, 0], ["O", "1b", 0.5, 0.5, 0.5]], "relaxed_in": "r²SCAN", "starting_structure": "a calculated one from the Open Quantum Materials Database"}, "values": {"electron_mass_mₑ": 0.32, "electron_density_of_states_mass_mₑ": 0.31, "effective_density_of_conduction_states_at_300_K_per_cm3": 4.4e+18, "conduction_bottom_at": "Γ", "distance_to_the_next_conduction_band_eV": "over 5", "hole_mass_mₑ": 1.1, "hole_density_of_states_mass_mₑ": 3.8, "effective_density_of_valence_states_at_300_K_per_cm3": 1.9e+20, "valence_top_at": "M", "distance_to_the_next_valence_band_eV": "over 3"}, "ground_state": {"method": "r²SCAN", "program": "dft", "energy_above_hull_meV_per_atom": 810, "magnetic_order": "none"}, "notes_on_the_results": {"notes": ["Electrons, whose edge lies at Γ: 0.32 mₑ in all directions. Their density-of-states mass, with all bands and valleys, is 0.31 mₑ. At the edge's own wavevector, the next band lies 7.97 eV higher. Among the states within 0.1 eV of the edge, that vertical distance falls to about 7.90 eV.", "Holes, whose edge lies at M: 1.13 mₑ in all directions. Their density-of-states mass, with all bands and valleys, is 3.80 mₑ. At the edge's own wavevector, the next band lies 4.83 eV lower. Among the states within 0.1 eV of the edge, that vertical distance falls to about 4.15 eV.", "The remaining notes are on the crystal's structure and ground state.", "The crystal lies 810 meV per atom above another structure of this formula, a measured one (COD 9006768) in space group Fm-3m."]}, "run_times": {"this_property": ["r²SCAN single point with band energies, 6 runs (2 atoms, 500 k-points): from 4 s (bands at 110 k-points) to 5 s (bands at 320 k-points) on 4 vCPUs (AMD EPYC), summing to 28 s.", "BoltzTraP2, band interpolation and Boltzmann transport (2 atoms, 2 bands, 625 irreducible k-points): 97 s on 4 vCPUs (Intel Xeon).", "Together these used 8.3 vCPU-minutes."]}}